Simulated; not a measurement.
{"formula": "Tl6PoO12", "space_group": "R-3", "property": "optical response and colour of a metal", "method": {"name": "r²SCAN", "program": "dft", "known_error": "In our tests on 21 metals, its reflectance near 633 nm missed the measured one by 4 percentage points in the median, but by 19 to 28 in copper, TiN and AuAl₂, and in an earlier test by 38 in VN."}, "notes": ["The spectrum is that of independent particles, without local fields or spin–orbit coupling. The free electrons' damping isn't calculated, but taken as 0.1 eV. The transitions between bands are smeared by 0.1 eV, and their lifetimes, which would smooth peaks and dips, are left out.", "A reflectance is a flat surface's at normal incidence, and the colour is that of its mirror reflection in daylight. They and ε are means over polarisations. The film is free-standing and has that mean ε, and the sunlight is AM1.5G. The sphere is far smaller than the wavelength, and a value for a range is a mean over photon energy.", "The remaining notes are on the crystal's structure and ground state.", "Nearly all the compounds of Po from which the hull is built are copies of like elements' compounds, so a missing competing phase is likelier than usual."], "caution": "Some of these results are doubtful; see the notes after them.", "structure": {"cell": {"a": 9.834, "c": 9.528}, "sites": [["Tl", "18f", 0.0403, 0.2549, 0.6476], ["Po", "3a", 0, 0, 0], ["O", "18f", 0.0218, 0.222, 0.3972], ["O", "18f", 0.0343, 0.1906, 0.8845]], "relaxed_in": "r²SCAN", "starting_structure": "a guess, made by putting other elements into another crystal's structure, with its cell estimated from like compounds, by learned potentials and a fit to DFT's volumes"}, "values": {"unscreened_plasma_energy_of_free_electrons_eV": null, "polarisation_of_plasmon_and_onset": "none, as they are those of the mean ε", "lowest_plasmon_eV": null, "interband_onset_eV": null, "reflectance_percent": {"450 nm": 20, "550 nm": 22, "633 nm": 21, "650 nm": 21}, "permittivity_at_633_nm": {"ε1": 6.5, "ε2": 2.7}, "interband_ε2": {"0.5 eV": 1.6, "0.75 eV": 1.0, "1 eV": 1.3, "1.25 eV": 2.2, "1.5 eV": 2.5, "2 eV": 2.7, "3 eV": 3.3, "5 eV": 3.5}, "colour_CIELAB": {"L*": 54, "a*": -1, "b*": 2, "C*": 2}, "sunlight_absorbed_by_an_opaque_piece_percent": 79, "daylight_through_a_10_nm_film_percent": 69, "width_of_hyperbolic_range_eV": 0.0, "absorption_of_a_small_sphere_in_water_um2_per_um3": {"400 to 700 nm": 8.2, "700 to 1350 nm": 2.7}, "mean_interband_ε2_from_800_to_2500_nm": 1.7}, "ground_state": {"method": "r²SCAN", "program": "dft", "energy_above_hull_meV_per_atom": 13, "magnetic_order": "none"}, "notes_on_the_results": {"notes": ["In this method it is a semimetal, whose few free carriers depend on how the Fermi level is smeared. Their plasma energy comes out about 0.4 eV, which is too rough to count as a value, and the plasmon gets none either.", "Up to 8 eV, the mean ε₂ of the transitions between bands has local peaks of 3.4 at 2.6 eV, 4.0 at 4.2 eV, 4.1 at 5.7 eV and 5.7 at 7.7 eV. It is already over 1 at 0.3 eV, the lowest energy that is looked at, so no onset is given.", "The absorption of a small sphere of it in water has no strong, clear peak between 0.5 and 5 eV, but rises to 26 μm² per μm³ by 5 eV. The sphere's plasmon needs ε₁ near −3.5 and a small ε₂.", "The remaining notes are on the crystal's structure and ground state.", "The ground state's bands, in r²SCAN, touch or overlap only slightly, and that functional can close a real gap."]}, "run_times": {"this_property": ["r²SCAN single point with independent-particle optics (19 atoms, 250 k-points, 83 empty bands, k·p interpolation between the k-points): 79 min on 16 vCPUs (Intel Xeon)."]}}